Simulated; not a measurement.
{"formula": "PdTi3Te6", "space_group": "R-3", "property": "plasma frequency and Fermi velocity", "method": {"name": "r²SCAN", "program": "The DFT code and BoltzTraP2 26.3.1", "known_error": "In our tests on 28 metals, its plasma frequencies missed the measured ones by 13% in the median and were mostly too high, most of all in the magnets Fe and FeSn, at 1.7 and 2.6 times the measured."}, "notes": ["BoltzTraP2 interpolated the bands from 432 irreducible k-points. The sums over the Fermi surface are at 300 K, without spin–orbit coupling. The plasma frequency is Drude's, unscreened. All electrons are taken to have one mean free path λ, which isn't calculated. Correlations that make electrons heavier are left out."], "values": {"plasma_frequency_eV": 2.39, "rms_fermi_velocity_1e5_m_per_s": 3.41, "resistivity_times_mean_free_path_1e-16_ohm_m2": 31.4, "lowest_plasma_frequency_eV": 2.26, "highest_plasma_frequency_eV": 2.45, "resistivity_times_mean_free_path_along_best_axis_1e-16_ohm_m2": 30.5, "resistivity_times_mean_free_path_along_worst_axis_1e-16_ohm_m2": 33.3}, "structure": {"cell": {"a": 6.681, "c": 19.739}, "sites": [["Pd", "3a", 0, 0, 0], ["Ti", "3b", 0, 0, 0.5], ["Ti", "6c", 0, 0, 0.1634], ["Te", "18f", 0.0018, 0.3428, 0.9178]], "relaxed_in": "r²SCAN", "starting_structure": "a calculated one from the Open Quantum Materials Database"}, "ground_state": {"method": "r²SCAN", "program": "dft", "energy_above_hull_meV_per_atom": 27, "magnetic_order": "none"}, "notes_on_the_results": {"notes": ["The plasma frequency is 2.45 eV in the ab plane and 2.26 along c, with a root mean square of 2.39. On their own k-mesh, these sums have 0.48 states per eV and atom at the Fermi level.", "The resistivity times λ is 30.5 × 10⁻¹⁶ Ω m² in the ab plane and 33.3 along c, with a harmonic mean of 31.4."]}, "run_times": {"this_property": ["r²SCAN single point with band energies, 5 runs (10 atoms, 200 k-points): from 7 s (bands at 56 k-points) to 24 s (bands at 432 k-points) on 16 vCPUs, summing to 84 s.", "BoltzTraP2, band interpolation and Boltzmann transport, 3 runs (10 atoms, 6 bands): from 3 s (56 irreducible k-points) to 4 s (432 irreducible k-points) on 4 vCPUs (AMD EPYC), summing to 10 s.", "Together these used 23 vCPU-minutes."]}}